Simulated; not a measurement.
{"formula": "CaMg2(PO4)2", "space_group": "P-3", "property": "relaxed structure and formation energy", "method": {"name": "r²SCAN", "program": "dft", "known_error": "On oxides and halides in our tests, it missed measured formation enthalpies by 0.07 eV per atom and volumes by 1% on average. Its competing phases and elements may have used one too. Put on one zero, their energies agreed within 0.13 meV per atom in nine of ten, but about one magnetic run in fifty ended in another state."}, "notes": ["A learned potential took the relaxation's first steps, and DFT finished it. No distortion of lower symmetry was looked for, except any that an order of spins or orbitals brings, so the crystal may be unstable against one.", "The hull is built from a list of measured and predicted phases of these elements, in the same method. Most of those were relaxed by a learned potential and then loosely by DFT, which in a few left the potential's cell as it was.", "A label such as O1 counts that element's sites, in the structure's order.", "The formation energy is relative to fcc Ca, hcp Mg, black P (measured enthalpies usually start from red P or else from white P, which lies higher) and O₂ molecules.", "Our list of phases has no other structure of this formula, so none was compared.", "The gap in r²SCAN is typically 20 to 30% too narrow, by our tests."], "values": {"formation_energy_eV_per_atom": -2.924, "energy_above_hull_meV_per_atom": 26, "cohesive_energy_eV_per_atom": 5.62, "band_gap_eV": 5.67, "gap_is_direct": true, "least_direct_gap_eV": 5.67, "density_g_per_cm3": 2.66, "volume_Å3_per_atom": 13.39, "magnetic_order": "none", "dimensions_of_bonding": 3, "is_polar": false, "nearest_neighbours_Å": {"P–O": 1.51, "Mg–O": 1.89, "Ca–O": 2.4}, "neighbours": {"Ca": "6 O at 2.40 Å [CaO₆ octahedron]", "Mg": "4 O (1 at 1.89 and 3 at 1.97 Å) [MgO₄ tetrahedron, angles 104 to 115°]", "P": "4 O (1 at 1.51 and 3 at 1.55 Å)", "O1": "1 P at 1.51 Å and 1 Mg at 1.89 Å", "O2": "1 P at 1.55 Å, 1 Mg at 1.97 Å and 1 Ca at 2.40 Å"}, "shortest_distances_of_other_pairs_Å": {"Ca–Mg": 3.72}, "lowest_mixture_of_other_formulas": [{"formula": "Ca3Mg3(PO4)4", "space_group": "C2/c", "share_of_atoms": 0.667, "formation_energy_eV_per_atom": -2.998, "structure_is_from": "the Materials Project"}, {"formula": "Mg3(PO4)2", "space_group": "P2_1/c", "share_of_atoms": 0.333, "formation_energy_eV_per_atom": -2.855, "structure_is_from": "the Materials Project"}], "energy_above_that_mixture_meV_per_atom": 26}, "structure": {"cell": {"a": 5.152, "c": 7.576}, "sites": [["Ca", "1a", 0, 0, 0], ["Mg", "2d", "1/3", "2/3", 0.2958], ["P", "2d", "1/3", "2/3", 0.7439], ["O", "2d", "1/3", "2/3", 0.5448], ["O", "6g", 0.0411, 0.3946, 0.8137]], "relaxed_in": "r²SCAN", "before_relaxation": {"source": "a calculated one, made by putting other elements into a structure from the Materials Project or the Crystallography Open Database and relaxing it with the learned potential PET-OMat", "space_group": "P-3", "cell": {"a": 5.2, "c": 7.681}, "sites": [["Ca", "1a", 0, 0, 0], ["Mg", "2d", "1/3", "2/3", 0.2969], ["P", "2d", "1/3", "2/3", 0.7432], ["O", "2d", "1/3", "2/3", 0.5453], ["O", "6g", 0.0413, 0.3944, 0.8129]]}}, "notes_on_the_results": {"notes": ["Through its 6 O, Ca shares corners with 6 Mg and 6 P. Through its 4 O, Mg shares corners with 3 Ca and 4 P. Through its 4 O, P shares corners with 3 Ca and 4 Mg.", "No moments survive from a start with parallel spins.", "The band gap is direct, at Γ."]}, "run_times": {"relaxation_and_ground_state": ["The learned potential PET-MAD, first guess at the structure, which DFT may not use (13 atoms): 12 s on 4 vCPUs (Intel Xeon).", "r²SCAN single point, 2 runs (13 atoms): 9 s (75 k-points, spin-polarised) and 9 s (245 k-points) on 4 vCPUs (Intel Xeon 6975P-C).", "r²SCAN relaxation (13 atoms, 75 k-points, 5 steps): 9 s on 4 vCPUs (Intel Xeon 6975P-C).", "r²SCAN single point with band energies, 2 runs (13 atoms, 75 k-points): 4 s (bands at 4 k-points) and 6 s (bands at 68 k-points) on 4 vCPUs (AMD EPYC 9R45).", "Together these used 3.3 vCPU-minutes."]}}